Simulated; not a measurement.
{"formula": "Cs3InSb2", "space_group": "Ibam", "property": "band gap", "method": {"name": "HSE06, without phonons or spin–orbit coupling, but for the values that name the coupling", "program": "dft", "known_error": "In our tests on 150 semiconductors to which it gave 1 to 4 eV, HSE06 missed the measured gap by 0.3 eV on average, and was up to about 1 eV too narrow in ionic ones."}, "notes": ["HSE06's band edges were sought on its k-mesh, at points where the ground state's bands lie at or near their edges, and where its own levels pointed to a narrower gap. So a place that symmetry doesn't fix is usually taken from those bands, and is only rough.", "The change that spin–orbit coupling makes to the gap is from HSE06 made self-consistent with it.", "In our tests on 16 gaps under 4 eV, HSE06 with the coupling was 0.2 eV narrower than measured on average, and it can be 1 eV narrower in an ionic crystal.", "Coordinates of k are in the reciprocal axes of the conventional cell."], "values": {"band_gap_eV": 1.25, "gap_type": "indirect, but nearly direct", "valence_top_at": "near k = (0, 0.5, 0)", "conduction_bottom_at": "Γ", "least_direct_gap_eV": 1.28, "least_direct_gap_at": "Γ", "band_gap_with_spin_orbit_eV": 1.17, "gap_type_with_spin_orbit": "indirect", "least_direct_gap_with_spin_orbit_eV": 1.22}, "structure": {"cell": {"a": 8.871, "b": 16.301, "c": 7.633}, "sites": [["Cs", "4a", 0, 0, 0.25], ["Cs", "8j", 0.2215, 0.3293, 0], ["In", "4b", 0.5, 0, 0.25], ["Sb", "8j", 0.1782, 0.5955, 0]], "relaxed_in": "r²SCAN+rVV10", "starting_structure": "a calculated one from the Open Quantum Materials Database"}, "ground_state": {"method": "r²SCAN+rVV10", "program": "dft", "energy_above_hull_meV_per_atom": 0, "band_gap_eV": 0.93, "band_gap_with_spin_orbit_eV": 0.9, "magnetic_order": "none"}, "notes_on_the_results": {"notes": ["At their nearest, the two edges' k-points lie 0.19 Å⁻¹ apart."]}, "run_times": {"this_property": ["HSE06 single point with band energies (12 atoms, 32 k-points, bands at 6 k-points): 39 s on 32 vCPUs (Intel Xeon).", "HSE06 single point with band energies (12 atoms, 9 k-points, bands at 1 k-point): 13 s on 16 vCPUs (Intel Xeon).", "HSE06+SOC single point with band energies (12 atoms, 9 k-points, bands at 1 k-point): 45 s on 32 vCPUs (Intel Xeon).", "Together these used 48 vCPU-minutes."]}}